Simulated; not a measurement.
{"formula": "NaCa2EuF8", "space_group": "I4/mmm", "property": "Bader charges", "method": {"name": "r²SCAN, with Bader's analysis of the density", "program": "our DFT code", "known_error": "In our tests on over 100 crystals, our DFT code's and VASP's mean charges of an element differed by 0.01 e in the median, and by about 0.3 e at most, in perchlorates, where our DFT code's match a calculation with all the electrons."}, "notes": ["A Bader charge is not an oxidation state: in a salt it's usually smaller, and in an alloy it also counts how the atoms share the space.", "Our own script averages the atoms' charges, and gives any maximum of the density on a bond between two like atoms of a non-metal or metalloid to those atoms.", "The remaining notes are on the crystal's structure and ground state.", "r²SCAN puts Eu's filled 4f levels too high, which narrows the gap of a compound of divalent Eu or closes it, and its volume can be 5% too small. It also binds trivalent Eu too weakly, by about 0.6 eV for each Eu atom beyond its usual error, in our test against measurement.", "Beside the open 4f shell of trivalent Ce, Eu or Yb, the gap in r²SCAN usually opens at the 4f levels, and was 4 to 8 times too narrow in our tests on five oxides.", "r²SCAN can choose the wrong magnetic order, or give one to a crystal that really has none."], "caution": "The crystal's structure or ground state is in some doubt; see the notes after the results.", "values": {"mean_charges_e": {"Na": 0.91, "Ca": 1.7, "Eu": 2.3, "F": -0.83}, "mean_basin_volumes_Å3": {"Na": 8.1, "Ca": 11.3, "Eu": 14.4, "F": 14.6}}, "structure": {"cell": {"a": 5.459, "c": 10.897}, "sites": [["Na", "2a", 0, 0, 0], ["Ca", "4d", 0, 0.5, 0.25], ["Eu", "2b", 0, 0, 0.5], ["F", "16m", 0.2432, 0.2432, 0.374]], "relaxed_in": "r²SCAN", "starting_structure": "a calculated one, made by putting other elements into a structure from the Materials Project or the Crystallography Open Database and relaxing it with the learned potential PET-OMat"}, "ground_state": {"method": "r²SCAN", "program": "our DFT code", "energy_above_hull_meV_per_atom": 0, "magnetic_order": "ferromagnetic", "kind_of_order_is_decided_in_this_method": false}, "notes_on_the_results": {"notes": ["The remaining notes are on the crystal's structure and ground state.", "Its Eu has a moment of about 6 μB, which marks it as trivalent, or nearly so. The real trivalent ion has no moment in its ground state, since its orbital moment, which is left out here, cancels its spin. r²SCAN also puts its one empty majority-spin 4f level at or just above the Fermi level, which closes any real gap or makes it far too narrow.", "The magnetic order is undecided, since the lowest states are too close to rank with confidence.", "The gap depends on the order: in r²SCAN and on the same k-points, another state, with opposed spins and no net moment, has a gap that is 0.06 eV wider."]}, "run_times": {"this_property": ["Our DFT code, r²SCAN single point with Bader charges (12 atoms, 256 k-points, spin-polarised): 61 s on 4 vCPUs (Intel Xeon)."]}}